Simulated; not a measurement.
{"formula": "Na3BiCl6", "space_group": "R-3", "property": "relaxed structure and formation energy", "method": {"name": "r²SCAN+rVV10", "program": "dft"}, "notes": ["A learned potential took the relaxation's first steps, and DFT finished it. No distortion of lower symmetry was looked for, except any that an order of spins or orbitals brings, so the crystal may be unstable against one.", "The values with spin–orbit coupling rest on a further run, with no atom moved. All the others leave it out. In our tests on four compounds of Pb, formation energies lay 0.12 eV per atom below measured enthalpies on average without the coupling, and 0.03 below with it.", "The hull is built from a list of measured and predicted phases of these elements, in the same method. Most of those were relaxed by a learned potential and then loosely by DFT, which in a few left the potential's cell as it was.", "Without spin–orbit coupling, which lowers free atoms of Tl, Pb, Bi and Po, the cohesive energy is too high.", "A label such as Na1 counts that element's sites, in the structure's order.", "The formation energy is relative to bcc Na, rhombohedral Bi and Cl₂ molecules.", "Without spin–orbit coupling, the gap in r²SCAN+rVV10 of a compound of Pb, Bi or Po can be far wider than the real one, as it is in PbTe and Bi₂Te₃.", "With spin–orbit coupling a gap in r²SCAN+rVV10 is usually too narrow, so it needn't be nearer the real one than the gap without."], "values": {"formation_energy_eV_per_atom": -1.762, "energy_above_hull_meV_per_atom": 20, "cohesive_energy_eV_per_atom": 3.14, "band_gap_eV": 4.39, "gap_is_direct": false, "least_direct_gap_eV": 4.62, "density_g_per_cm3": 3.05, "volume_Å3_per_atom": 26.74, "magnetic_order": "none", "formation_energy_with_spin_orbit_eV_per_atom": -1.716, "band_gap_with_spin_orbit_eV": 3.3, "least_direct_gap_with_spin_orbit_eV": 3.48, "dimensions_of_bonding": 3, "is_polar": false, "nearest_neighbours_Å": {"Bi–Cl": 2.71, "Na–Cl": 2.72}, "neighbours": {"Na1": "6 Cl at 2.77 Å [NaCl₆ octahedron, angles 87 to 93°]", "Na2": "6 Cl (3 at 2.72 and 3 at 2.93 Å) [NaCl₆ octahedron, angles 79 to 107°]", "Bi": "6 Cl at 2.71 Å [BiCl₆ octahedron, angles 86 to 94°]", "Cl": "1 Bi at 2.71 Å and 3 Na (1 at 2.72, 1 at 2.77 and 1 at 2.93 Å)"}, "shortest_distances_of_other_pairs_Å": {"Na–Bi": 3.66}, "lowest_mixture_of_other_formulas": [{"formula": "NaBiCl4", "space_group": "P-1", "share_of_atoms": 0.6, "formation_energy_eV_per_atom": -1.537, "structure_is_from": "our own calculations"}, {"formula": "NaCl", "space_group": "Fm-3m", "share_of_atoms": 0.4, "formation_energy_eV_per_atom": -2.147, "structure_is_from": "the Materials Project"}], "energy_above_that_mixture_meV_per_atom": 20}, "structure": {"cell": {"a": 6.973, "c": 19.051}, "sites": [["Na", "3a", 0, 0, 0], ["Na", "6c", 0, 0, 0.3076], ["Bi", "3b", 0, 0, 0.5], ["Cl", "18f", 0.0197, 0.3164, 0.5876]], "relaxed_in": "r²SCAN+rVV10", "before_relaxation": {"source": "a calculated one, made by putting other elements into a structure from the Materials Project or the Crystallography Open Database and relaxing it with the learned potential PET-OMat", "space_group": "R-3", "cell": {"a": 7.172, "c": 19.337}, "sites": [["Na", "3a", 0, 0, 0], ["Na", "6c", 0, 0, 0.3052], ["Bi", "3b", 0, 0, 0.5], ["Cl", "18f", 0.0189, 0.3093, 0.5879]]}}, "notes_on_the_results": {"notes": ["Through its 6 Cl, Na1 shares edges with 6 Na, and corners with 6 Bi. Through its 6 Cl, Na2 shares a face with 1 Bi, edges with 6 Na, and corners with 3 Bi. Through its 6 Cl, Bi shares faces with 2 Na, and corners with 12 Na.", "Another structure of this formula, one built by analogy with a form of Na₃GdI₆, in space group C2, lies 11 meV per atom below the crystal. That structure has a formation energy of −1.773 eV per atom and 26.4 Å³ per atom, and is listed with 10 atoms in its primitive cell. On its own mesh of k-points, that structure's gap is 4.5 eV in r²SCAN+rVV10.", "No moments survive from a start with parallel spins.", "The band gap is indirect, from the zone-boundary point k = (0, 0, 1.5) to the zone-boundary point k = (0.5, 0, 0.5). The least direct gap lies at the zone-boundary point k = (0.5, 0, 0.5). Here k is in the reciprocal axes of the conventional cell."], "on_the_method": {"known_error": "On compounds with a large volume per atom in our tests, it missed measured formation enthalpies by 0.06 eV per atom and volumes by 1.7% on average. Its competing phases and elements may have used any of our builds. Put on one zero, their energies agreed within 0.13 meV per atom in nine of ten, but about one magnetic run in fifty ended in another state."}}, "run_times": {"relaxation_and_ground_state": ["The learned potential PET-MAD, first guess at the structure, which DFT may not use (10 atoms): 16 s on 4 vCPUs (Intel Xeon).", "r²SCAN+rVV10 single point, 3 runs (10 atoms): from 7 s (25 k-points) to 20 s (50 k-points, spin-polarised) on 4 vCPUs (Intel Xeon), summing to 44 s.", "r²SCAN+rVV10 relaxation (10 atoms, 50 k-points, 5 steps): 4 s on 16 vCPUs (AMD EPYC).", "r²SCAN+rVV10 single point with band energies, 2 runs (10 atoms, 50 k-points): 12 s (bands at 17 k-points) and 23 s (bands at 41 k-points) on 4 vCPUs (Intel Xeon).", "r²SCAN+rVV10+SOC single point with band energies, 2 runs (10 atoms, 25 k-points): 4 s (bands at 10 k-points) and 6 s (with a search for the band edges over many further k-points) on 16 vCPUs.", "Together these used 10 vCPU-minutes."]}}